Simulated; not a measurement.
{"series": "C6H6* → CHCHCHCHCHCH* (C6H6 is benzene, C6H6), on the clean faces of conductors", "what_changes": "the face", "about": "These values are gathered from the members' own records, and the series may have further members that aren't given here. A pair of members is compared in the methods that have both. The methods disagree on it if two put it in opposite orders, each by more than any stated margin, and it's otherwise too close to tell if one is within that margin. Signs are counted likewise. A percentage is null where the mean size is within the margin. Agreement between methods doesn't show that they're right.", "quantities": [{"quantity": "the reaction's energy, in eV", "methods_and_checks": ["Plane-wave PAW DFT. rev-vdW-DF2 made the structures and vibrations, from starts that learned potentials proposed, and r²SCAN+rVV10, optB88-vdW and RPBE are single points on those structures. optB88-vdW is close kin to rev-vdW-DF2, so their agreement shows little, and RPBE has no dispersion, so it binds large fragments too weakly. A star marks what is adsorbed. Each fragment is alone in its cell on a clean face, where a film that grows is crowded and rough. Energies are electronic, with no zero-point energy unless they say so. Against 9 binding energies of H, O and small molecules on Ru, Rh and Ir, derived from measurements, the mean absolute error was 0.33 eV (29% of the mean size) in rev-vdW-DF2, 0.49 (43%) in r²SCAN+rVV10, 0.33 (29%) in optB88-vdW and 0.29 (25%) in RPBE. In rev-vdW-DF2, all of them were too strong. RPBE's error is mostly that of NH₃ and two alkanes, which it binds too weakly or not at all. In rev-vdW-DF2, 7 differences between them of over 0.2 eV (0.61 on average) were 25% off, and 100% had the right sign. So rev-vdW-DF2 missed our pass mark (0.2 eV and 25%, with differences under 50% off and 85% right in sign). Trends between faces are barely tested. No measured case had a halogen, a precursor or a large ligand, or was on Mo or a compound."], "members": [{"member": "Co(0001)", "rev-vdW-DF2": 0.56, "r²SCAN+rVV10": 0.68, "optB88-vdW": 0.63, "RPBE": 0.7}, {"member": "Cu(111)", "rev-vdW-DF2": 1.96, "r²SCAN+rVV10": 1.56, "optB88-vdW": 2.2, "RPBE": 2.53}, {"member": "Ir(100)", "rev-vdW-DF2": 0.27, "r²SCAN+rVV10": 0.19, "optB88-vdW": 0.31, "RPBE": 0.31}, {"member": "Mo(110)", "rev-vdW-DF2": -0.18, "r²SCAN+rVV10": -0.33, "optB88-vdW": -0.09, "RPBE": -0.07}, {"member": "Ni(111)", "rev-vdW-DF2": 0.87, "r²SCAN+rVV10": 0.73, "optB88-vdW": 0.98, "RPBE": 0.99}, {"member": "Pt(111)", "rev-vdW-DF2": 0.99, "r²SCAN+rVV10": 0.9, "optB88-vdW": 1.06, "RPBE": 1.03}, {"member": "Rh(100)", "rev-vdW-DF2": 0.79, "r²SCAN+rVV10": 0.73, "optB88-vdW": 0.82, "RPBE": 0.85}, {"member": "Rh(111)", "rev-vdW-DF2": 0.84, "r²SCAN+rVV10": 0.81, "optB88-vdW": 0.89, "RPBE": 0.85}, {"member": "W(110)", "rev-vdW-DF2": -0.45, "r²SCAN+rVV10": -0.64, "optB88-vdW": -0.32, "RPBE": -0.34}, {"member": "γ-TiAl(110)", "rev-vdW-DF2": 0.41, "r²SCAN+rVV10": 0.36, "optB88-vdW": 0.57, "RPBE": 1.31}], "agreement": {"margin": 0.05, "all methods but RPBE": {"on_each_member's_sign": {"agree": 10, "disagree": 0}, "on_each_pair's_order": {"agree": 40, "disagree": 1, "too_close_to_tell": 4}}, "all methods": {"on_each_member's_sign": {"agree": 10, "disagree": 0}, "on_each_pair's_order": {"agree": 34, "disagree": 6, "too_close_to_tell": 5}}, "r²SCAN+rVV10 against rev-vdW-DF2": {"on_each_member's_sign": {"agree": 10, "disagree": 0}, "on_each_pair's_order": {"agree": 40, "disagree": 0, "too_close_to_tell": 5}, "mean_difference": -0.107, "mean_absolute_difference_as_percent_of_the_mean_size": 17.9, "mean_absolute_difference_in_changes_between_members_as_percent_of_their_mean_size": 19.0}, "optB88-vdW against rev-vdW-DF2": {"on_each_member's_sign": {"agree": 10, "disagree": 0}, "on_each_pair's_order": {"agree": 43, "disagree": 0, "too_close_to_tell": 2}, "mean_difference": 0.099, "mean_absolute_difference_as_percent_of_the_mean_size": 13.5, "mean_absolute_difference_in_changes_between_members_as_percent_of_their_mean_size": 9.5}, "RPBE against rev-vdW-DF2": {"on_each_member's_sign": {"agree": 10, "disagree": 0}, "on_each_pair's_order": {"agree": 37, "disagree": 5, "too_close_to_tell": 3}, "mean_difference": 0.21, "mean_absolute_difference_as_percent_of_the_mean_size": 28.7, "mean_absolute_difference_in_changes_between_members_as_percent_of_their_mean_size": 36.0}}}, {"quantity": "the barrier, as the rise from the reactants to the highest of them, the top and the products, in eV", "methods_and_checks": ["Plane-wave PAW DFT. rev-vdW-DF2 made the structures and vibrations, from starts that learned potentials proposed, and r²SCAN+rVV10, optB88-vdW and RPBE are single points on those structures. optB88-vdW is close kin to rev-vdW-DF2, so their agreement shows little, and RPBE has no dispersion, so it binds large fragments too weakly. A star marks what is adsorbed. Each fragment is alone in its cell on a clean face, where a film that grows is crowded and rough. Energies are electronic, with no zero-point energy unless they say so. Against 15 barriers of small molecules on Ru, Rh, Ir and NiAl, derived from measurements (three are those of functionals that match molecular beams, one of them RPBE), the mean absolute error was 0.41 eV (46% of the mean size) in rev-vdW-DF2, 0.50 (55%) in r²SCAN+rVV10, 0.35 (39%) in optB88-vdW and 0.16 (18%) in RPBE. On average rev-vdW-DF2 put the 7 from the gas 0.56 eV (77%) too low, the 5 splittings on the surface 0.29 eV (31%) too low and the 3 recombinations 0.28 eV (22%) too high. In rev-vdW-DF2, 29 differences between them of over 0.2 eV (0.87 on average) were 58% off, and 86% had the right sign. So rev-vdW-DF2 missed our pass mark (0.2 eV and 25%, with differences under 50% off and 85% right in sign). RPBE met it. Trends between faces are barely tested. No measured case had a halogen, a precursor or a large ligand, or was on Mo or a silicide."], "members": [{"member": "Co(0001)", "rev-vdW-DF2": 0.94, "r²SCAN+rVV10": 1.0, "optB88-vdW": 0.99, "RPBE": 1.01}, {"member": "Cu(111)", "rev-vdW-DF2": 2.18, "r²SCAN+rVV10": 1.85, "optB88-vdW": 2.44, "RPBE": 2.77}, {"member": "Ir(100)", "rev-vdW-DF2": 1.53, "r²SCAN+rVV10": 1.52, "optB88-vdW": 1.58, "RPBE": 1.56}, {"member": "Mo(110)", "rev-vdW-DF2": 1.04, "r²SCAN+rVV10": 1.07, "optB88-vdW": 1.07, "RPBE": 1.11}, {"member": "Ni(111)", "rev-vdW-DF2": 1.14, "r²SCAN+rVV10": 1.09, "optB88-vdW": 1.22, "RPBE": 1.22}, {"member": "Pt(111)", "rev-vdW-DF2": 1.9, "r²SCAN+rVV10": 1.98, "optB88-vdW": 1.9, "RPBE": 1.88}, {"member": "Rh(100)", "rev-vdW-DF2": 1.6, "r²SCAN+rVV10": 1.61, "optB88-vdW": 1.64, "RPBE": 1.63}, {"member": "Rh(111)", "rev-vdW-DF2": 1.46, "r²SCAN+rVV10": 1.49, "optB88-vdW": 1.52, "RPBE": 1.5}, {"member": "W(110)", "rev-vdW-DF2": 0.97, "r²SCAN+rVV10": 0.99, "optB88-vdW": 1.0, "RPBE": 1.0}, {"member": "γ-TiAl(110)", "rev-vdW-DF2": 1.31, "r²SCAN+rVV10": 1.33, "optB88-vdW": 1.53, "RPBE": 2.2}], "agreement": {"margin": 0.05, "all methods but RPBE": {"on_each_member's_sign": {"agree": 10, "disagree": 0}, "on_each_pair's_order": {"agree": 39, "disagree": 1, "too_close_to_tell": 5}}, "all methods": {"on_each_member's_sign": {"agree": 10, "disagree": 0}, "on_each_pair's_order": {"agree": 37, "disagree": 5, "too_close_to_tell": 3}}, "r²SCAN+rVV10 against rev-vdW-DF2": {"on_each_member's_sign": {"agree": 10, "disagree": 0}, "on_each_pair's_order": {"agree": 41, "disagree": 1, "too_close_to_tell": 3}, "mean_difference": -0.014, "mean_absolute_difference_as_percent_of_the_mean_size": 4.5, "mean_absolute_difference_in_changes_between_members_as_percent_of_their_mean_size": 21.7}, "optB88-vdW against rev-vdW-DF2": {"on_each_member's_sign": {"agree": 10, "disagree": 0}, "on_each_pair's_order": {"agree": 42, "disagree": 0, "too_close_to_tell": 3}, "mean_difference": 0.082, "mean_absolute_difference_as_percent_of_the_mean_size": 5.8, "mean_absolute_difference_in_changes_between_members_as_percent_of_their_mean_size": 18.3}, "RPBE against rev-vdW-DF2": {"on_each_member's_sign": {"agree": 10, "disagree": 0}, "on_each_pair's_order": {"agree": 40, "disagree": 4, "too_close_to_tell": 1}, "mean_difference": 0.181, "mean_absolute_difference_as_percent_of_the_mean_size": 13.1, "mean_absolute_difference_in_changes_between_members_as_percent_of_their_mean_size": 57.4}}}]}